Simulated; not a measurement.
{"formula": "Ba5Mg4Ga", "space_group": "P4/mmm", "property": "plasma frequency and Fermi velocity", "method": {"name": "r²SCAN", "program": "The DFT code and BoltzTraP2 26.3.1", "known_error": "In our tests on 28 metals, its plasma frequencies missed the measured ones by 13% in the median and were mostly too high, most of all in the magnets Fe and FeSn, at 1.7 and 2.6 times the measured."}, "notes": ["BoltzTraP2 interpolated the bands from 366 irreducible k-points. The sums over the Fermi surface are at 300 K, without spin–orbit coupling. The plasma frequency is Drude's, unscreened. All electrons are taken to have one mean free path λ, which isn't calculated. Correlations that make electrons heavier are left out."], "structure": {"cell": {"a": 4.266, "c": 22.021}, "sites": [["Ba", "1a", 0, 0, 0], ["Ba", "2g", 0, 0, 0.2055], ["Ba", "2g", 0, 0, 0.4138], ["Mg", "2h", 0.5, 0.5, 0.1021], ["Mg", "2h", 0.5, 0.5, 0.3081], ["Ga", "1d", 0.5, 0.5, 0.5]], "relaxed_in": "r²SCAN", "starting_structure": "a calculated one from the Alexandria database"}, "values": {"plasma_frequency_eV": 3.11, "rms_fermi_velocity_1e5_m_per_s": 4.41, "resistivity_times_mean_free_path_1e-16_ohm_m2": 23.4, "lowest_plasma_frequency_eV": 2.24, "highest_plasma_frequency_eV": 3.47, "resistivity_times_mean_free_path_along_best_axis_1e-16_ohm_m2": 19.1, "resistivity_times_mean_free_path_along_worst_axis_1e-16_ohm_m2": 42.4}, "ground_state": {"method": "r²SCAN", "program": "dft", "energy_above_hull_meV_per_atom": 50, "magnetic_order": "none"}, "notes_on_the_results": {"notes": ["The plasma frequency is 3.47 eV in the ab plane and 2.24 along c, with a root mean square of 3.11. On their own k-mesh, these sums have 0.76 states per eV and atom at the Fermi level.", "The resistivity times λ is 19.1 × 10⁻¹⁶ Ω m² in the ab plane and 42.4 along c, with a harmonic mean of 23.4."]}, "run_times": {"this_property": ["r²SCAN single point with band energies (10 atoms, 128 k-points, bands at 40 k-points): 22 s on 4 vCPUs (AMD EPYC).", "r²SCAN single point with band energies, 6 runs (10 atoms, 128 k-points): from 12 s (bands at 63 k-points) to 25 s (bands at 366 k-points) on 16 vCPUs (AMD EPYC), summing to 2.0 min.", "BoltzTraP2, band interpolation and Boltzmann transport, 4 runs (10 atoms): from 4 s (10 bands, 40 irreducible k-points) to 5 s (11 bands, 366 irreducible k-points) on 4 vCPUs (AMD EPYC), summing to 17 s.", "Together these used 35 vCPU-minutes."]}}